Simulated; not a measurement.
{"subject": "A step of wet etching: the Si–O bond of Si(CH₃)(OH)₂–OSiH₃, attacked in water by water, helped by NH₃, with 3 further water molecules", "context": "The cluster is a free molecule that stands for one site of a low-k organosilicate, with no lattice to hold it. The etchant is met in ammonia and the SC-1 clean. Clusters and etchants are crossed systematically, so this needn't be a workable etch, and one step's rate isn't a film's etch rate.", "cluster_smiles": "C[Si:1](O)(O)[O:2][SiH3]", "etchant_smiles": "[OH2:3].N", "numbered_atoms": "1 is the centre, 2 leaves it, and 3 or an atom like it attacks. Protons on N, O, S and halogens are free to move, so the names are of the starting forms.", "total_charge": 0, "method": {"search": "A learned potential (OrbMol-v2), with a correction for the solvent that we fitted to DFT, searched at random for the complexes, intermediates and saddles, with protons passing directly or by way of the other molecules. It kept only paths on which the named etchant breaks the named bond, though a water may bind the centre too, and which leave the cluster's other bonds whole. So an attack by another of the molecules, on another bond or on a capping group may be faster. Most of that search ran on a quicker network that we taught to copy the potential, which then refined the lowest. All structures are closed shells, so no path by way of radicals, or of the solid's own electrons and holes, was searched.", "structures_and_vibrations": "B3LYP-D4 in PySCF, in a C-PCM continuum of water with SMD's radii (but at least 2 Å for metals), then converged the lowest candidates, followed each saddle downhill to both its ends by relaxations in short steps, and gave the vibrations, by differences of its forces. Its basis is def2-SVP on H to F, and def2-TZVP on heavier atoms without the main groups' f functions, with diffuse functions on N, chalcogens and halogens. Every structure, vibration and energy here is from DFT or beyond. ", "energies": "Final energies are single points by PySCF, in the def2-TZVPD basis with density fitting, in SMD's continuum of water at 25 °C, with SMD18's radii for Br and I and at least 2 Å for each metal. Elements past Kr have def2's scalar-relativistic core potentials, and there is no other relativity, no spin–orbit coupling and no counterpoise correction. The second continuum is C-PCM, with 1.2 times the van der Waals radii (1.32 Å for H, and at least 2.4 Å for metals) and no surface tensions. The values in a vacuum are on the same structures. There most ions with two or more negative charges don't bind their last electrons, which only the basis holds in. CCSD(T) is a composite estimate of its basis limit in a vacuum, with ωB97M-V's solvation energy added: Hartree–Fock in quadruple zeta, MP2's correlation extrapolated from triple and quadruple zeta (both by PySCF), and Psi4's DLPNO-CCSD(T) less its local MP2 in triple zeta, with its normal cut-offs, but for a tight one on pairs and looser ones on triples. The bases are jun-cc-pV(n+d)Z for H, B to F and Al to Cl, cc-pwCVnZ for the d block, and aug-cc-pwCVnZ less its highest diffuse shell for the heavier p block, with core potentials from Cu on. The d block's outer cores and the heavier p block's d shells are correlated, and other cores are frozen. On 14 small reactions of ours, the local approximation was 0.014 eV (0.6% of their mean size) from canonical CCSD(T) on average, and at most 0.04 eV (3%), and bound every complex a little too weakly.", "charges_and_bond_orders": "Charges, Wiberg's bond orders (both in intrinsic atomic orbitals) and frontier levels are ωB97M-V's in SMD. Atoms are numbered by their lines in that point's own structure, and angles are in degrees.", "free_energies": "A free energy adds to each method's energy the zero-point and thermal terms of a rigid rotor and harmonic oscillator, with Grimme's free-rotor entropy for soft modes, at 1 mol/L. Each state is the lowest arrangement that was found for it, with no symmetry number or entropy of conformers, so values are for one bond. Changes of conformer and of hydrogen bonds, the moves of protons away from an intermediate's centre or within the reactants' and products' complexes, and a metal's uptake of water are all taken to be fast.", "barriers_and_rates": "The barrier is the largest rise in free energy along the path, from the separate reactants, their complex, or any intermediate that is reached before that rise's top. B3LYP-D4, with estimated thermal terms, judges which minima off the path are so reached. But where such a minimum seemed deep enough to raise the barrier, and its way in lay within about 30 kJ/mol of that top, ωB97M-V at 25 °C settles it for all methods. Every method's barrier is along the path that is lowest by ωB97M-V, which needn't be its own lowest. Rates are Eyring's, with no tunnelling or recrossing. The continuum is that of pure water at 25 °C at every temperature, which is a rough stand-in for a hot or concentrated bath, and its own entropy is counted in the energy. Bringing molecules together costs a gas's entropy here, so a barrier from the separate reactants probably grows too fast with temperature, by roughly 15 kJ/mol in 100 K, and these rates give no reliable activation energy."}, "known_errors": "These calculations missed their check against measurements, in every method. On 31 measured rates of molecules in water, ωB97M-V's barriers are 13 kJ/mol (17%) off on average, which is over a hundredfold in rate. It orders 49 of 53 clearly different pairs of molecules' rates rightly, but its differences are about as far off as the measured ones are large. Against 19 etch rates of Si, Ge and their compounds, each taken as one site's barrier, it's 27 kJ/mol (30%) off, and orders only 16 of 21 clear pairs rightly, so it doesn't predict selectivities. Its 22 activation energies are 30 kJ/mol (51%) too low on average. No molecule tested an oxidation, fluoride's attack on Si, or any bond of Si or Ge but Si–O, and nothing tested HfO₂, ZrO₂, a low-k film or any III–V compound but AlN. For Si–O bonds, ωB97M-V's barriers are 13 kJ/mol (19%) too high on average for four methylsiloxanes with H₃O⁺ and OH⁻, but 30 (30%) too low against six etch rates of silica. Water's own path also runs in such a bath, so a barrier above water's doesn't mean that this etchant slows the step. In our own tests, three new searches in place of the one, with an earlier and less thorough way of following them up, moved 102 barriers by 4 kJ/mol (6%) on average, 13 of them by over 10, and by at most 26. Converging and vibrating the structures again in a triple-zeta basis on every atom moved 21 smaller cases' barriers by 1.2 kJ/mol (1.4%) on average, and by at most 4. The forces leave out the grid's response. Adding it, on a finer grid, moved 34 structures' free energies by 0.3 kJ/mol on average (0.4% of a typical barrier), and by at most 3.", "separate_reactants": {"about": "The zero of every level is the cluster alone at 1 mol/L, and the etchant together with its waters at 1 mol/L, each in the continuum.", "cluster": {"centre": "Si2", "centre's_charge": 1.86, "centre's_neighbours": [{"atoms": "Si2–O5", "group": "O(Si), which leaves", "length_ang": 1.635, "bond_order": 0.72, "charge": -1.02, "hydrogen_bonds_accepted": 0}, {"atoms": "Si2–C1", "group": "CH₃", "length_ang": 1.839, "bond_order": 0.8, "charge": -0.94, "angle_from_the_leaving_atom": 112}, {"atoms": "Si2–O3", "group": "OH", "length_ang": 1.648, "bond_order": 0.75, "charge": -0.91, "hydrogen_bonds_accepted": 0, "angle_from_the_leaving_atom": 110}, {"atoms": "Si2–O4", "group": "OH", "length_ang": 1.653, "bond_order": 0.74, "charge": -0.92, "hydrogen_bonds_accepted": 0, "angle_from_the_leaving_atom": 104}], "highest_filled_eV": -10.98, "lowest_empty_eV": 0.73}, "etchant_with_its_waters": {"molecules": "NH₃ + 4 H₂O", "highest_filled_eV": -10.638, "imaginary_modes_counted_as_real_per_cm": ["34i"]}}, "mechanism": "associative: the centre takes a new group, and the bond breaks afterwards", "lowest_path_found": [{"point": "the reactants' complex", "molecules": "Si₂CH₇O₃⁻ + NH₄⁺ + 4 H₂O", "free_energy_at_25_C_kJ_per_mol": {"ωB97M-V": 19.3, "PBE0-D3(BJ)": 9.3, "r²SCAN-D4": 6.0, "LC-ωPBE-D3(BJ)": 14.1, "ωB97M-V in C-PCM": 23.6}, "energy_without_thermal_terms_by_ωB97M-V_kJ_per_mol": -43.8, "centre": "Si2", "centre's_charge": 1.79, "centre's_neighbours": [{"atoms": "Si2–O5", "group": "O(Si), which leaves", "length_ang": 1.665, "bond_order": 0.67, "charge": -1.02, "hydrogen_bonds_accepted": 0}, {"atoms": "Si2–C1", "group": "CH₃", "length_ang": 1.854, "bond_order": 0.78, "charge": -0.94, "angle_from_the_leaving_atom": 107}, {"atoms": "Si2–O3", "group": "O", "length_ang": 1.607, "bond_order": 0.89, "charge": -1.03, "hydrogen_bonds_accepted": 3, "angle_from_the_leaving_atom": 109}, {"atoms": "Si2–O4", "group": "OH", "length_ang": 1.662, "bond_order": 0.73, "charge": -0.95, "hydrogen_bonds_accepted": 0, "angle_from_the_leaving_atom": 107}]}, {"point": "saddle 1", "what": "Between the two ends of its descents, Si2–O10 forms and H27 moves from O10 to N8.", "unstable_mode_per_cm": "807i", "that_mode_mostly_changes": ["N8–H27", "O10–H27"], "free_energy_at_25_C_kJ_per_mol": {"ωB97M-V": 63.5, "PBE0-D3(BJ)": 60.6, "r²SCAN-D4": 50.6, "LC-ωPBE-D3(BJ)": 62.2, "ωB97M-V in C-PCM": 65.3}, "energy_without_thermal_terms_by_ωB97M-V_kJ_per_mol": -3.0, "centre": "Si2", "centre's_charge": 1.77, "centre's_neighbours": [{"atoms": "Si2–O5", "group": "O(Si), which leaves", "length_ang": 1.758, "bond_order": 0.55, "charge": -1.04, "hydrogen_bonds_accepted": 0}, {"atoms": "Si2–C1", "group": "CH₃", "length_ang": 1.873, "bond_order": 0.77, "charge": -0.92, "angle_from_the_leaving_atom": 95}, {"atoms": "Si2–O3", "group": "OH", "length_ang": 1.705, "bond_order": 0.66, "charge": -0.87, "hydrogen_bonds_accepted": 1, "angle_from_the_leaving_atom": 90}, {"atoms": "Si2–O4", "group": "OH", "length_ang": 1.702, "bond_order": 0.67, "charge": -0.87, "hydrogen_bonds_accepted": 1, "angle_from_the_leaving_atom": 90}, {"atoms": "Si2–O10", "group": "OH₂", "length_ang": 1.891, "bond_order": 0.44, "charge": -0.8, "hydrogen_bonds_accepted": 0, "angle_from_the_leaving_atom": 174}], "other_changing_bonds": [{"atoms": "N8–H27", "length_ang": 1.303, "bond_order": 0.42}, {"atoms": "O10–H27", "length_ang": 1.201, "bond_order": 0.43}]}, {"point": "intermediate 1", "what": "an adduct", "molecules": "Si₂CH₉O₄⁻ + NH₄⁺ + 3 H₂O", "free_energy_at_25_C_kJ_per_mol": {"ωB97M-V": 61.6, "PBE0-D3(BJ)": 61.7, "r²SCAN-D4": 53.7, "LC-ωPBE-D3(BJ)": 61.6, "ωB97M-V in C-PCM": 65.0}, "energy_without_thermal_terms_by_ωB97M-V_kJ_per_mol": -19.0, "centre": "Si2", "centre's_charge": 1.76, "centre's_neighbours": [{"atoms": "Si2–O5", "group": "O(Si), which leaves", "length_ang": 1.861, "bond_order": 0.46, "charge": -1.02, "hydrogen_bonds_accepted": 1}, {"atoms": "Si2–C1", "group": "CH₃", "length_ang": 1.88, "bond_order": 0.76, "charge": -0.93, "angle_from_the_leaving_atom": 94}, {"atoms": "Si2–O3", "group": "OH", "length_ang": 1.783, "bond_order": 0.54, "charge": -0.91, "hydrogen_bonds_accepted": 1, "angle_from_the_leaving_atom": 168}, {"atoms": "Si2–O4", "group": "OH", "length_ang": 1.695, "bond_order": 0.69, "charge": -0.92, "hydrogen_bonds_accepted": 0, "angle_from_the_leaving_atom": 87}, {"atoms": "Si2–O9", "group": "OH", "length_ang": 1.71, "bond_order": 0.66, "charge": -0.88, "hydrogen_bonds_accepted": 1, "angle_from_the_leaving_atom": 87}]}, {"point": "saddle 2", "what": "Between the two ends of its descents, Si2–O5 breaks.", "unstable_mode_per_cm": "167i", "that_mode_mostly_changes": ["Si2–O5"], "free_energy_at_25_C_kJ_per_mol": {"ωB97M-V": 69.8, "PBE0-D3(BJ)": 67.1, "r²SCAN-D4": 62.7, "LC-ωPBE-D3(BJ)": 70.5, "ωB97M-V in C-PCM": 73.0}, "energy_without_thermal_terms_by_ωB97M-V_kJ_per_mol": -4.9, "centre": "Si2", "centre's_charge": 1.79, "centre's_neighbours": [{"atoms": "Si2–O5", "group": "O(Si), which leaves", "length_ang": 2.254, "bond_order": 0.24, "charge": -1.05, "hydrogen_bonds_accepted": 1}, {"atoms": "Si2–C1", "group": "CH₃", "length_ang": 1.859, "bond_order": 0.79, "charge": -0.92, "angle_from_the_leaving_atom": 88}, {"atoms": "Si2–O3", "group": "OH", "length_ang": 1.698, "bond_order": 0.67, "charge": -0.94, "hydrogen_bonds_accepted": 0, "angle_from_the_leaving_atom": 172}, {"atoms": "Si2–O4", "group": "OH", "length_ang": 1.68, "bond_order": 0.69, "charge": -0.88, "hydrogen_bonds_accepted": 1, "angle_from_the_leaving_atom": 79}, {"atoms": "Si2–O9", "group": "OH", "length_ang": 1.68, "bond_order": 0.69, "charge": -0.88, "hydrogen_bonds_accepted": 1, "angle_from_the_leaving_atom": 79}]}, {"point": "the products' complex", "molecules": "SiCH₆O₃ + SiH₃O⁻ + NH₄⁺ + 3 H₂O", "free_energy_at_25_C_kJ_per_mol": {"ωB97M-V": 28.0, "PBE0-D3(BJ)": 15.0, "r²SCAN-D4": 9.7, "LC-ωPBE-D3(BJ)": 24.7, "ωB97M-V in C-PCM": 29.7}, "energy_without_thermal_terms_by_ωB97M-V_kJ_per_mol": -41.5, "centre": "Si2", "centre's_charge": 1.83, "centre's_neighbours": [{"atoms": "Si2–O5", "group": "O(Si), which leaves", "length_ang": 3.564, "bond_order": 0, "charge": -1.03, "hydrogen_bonds_accepted": 3}, {"atoms": "Si2–C1", "group": "CH₃", "length_ang": 1.845, "bond_order": 0.8, "charge": -0.94}, {"atoms": "Si2–O3", "group": "OH", "length_ang": 1.648, "bond_order": 0.76, "charge": -0.91, "hydrogen_bonds_accepted": 0}, {"atoms": "Si2–O4", "group": "OH", "length_ang": 1.645, "bond_order": 0.75, "charge": -0.93, "hydrogen_bonds_accepted": 1}, {"atoms": "Si2–O9", "group": "OH", "length_ang": 1.658, "bond_order": 0.72, "charge": -0.92, "hydrogen_bonds_accepted": 1}]}], "barrier": {"at_25_C_kJ_per_mol": {"ωB97M-V": 69.8, "PBE0-D3(BJ)": 67.1, "r²SCAN-D4": 62.7, "LC-ωPBE-D3(BJ)": 70.5, "ωB97M-V in C-PCM": 73.0}, "range_over_the_methods_kJ_per_mol": 10.3, "that_range_as_percent_of_ωB97M-V's_barrier": 15, "by_ωB97M-V_it_runs": "from the separate reactants to saddle 2", "its_parts_by_ωB97M-V_kJ_per_mol": {"energy_in_a_vacuum": -8.3, "the_continuum": 3.4, "zero_point_energy": 15.8, "thermal_enthalpy": -4.3, "minus_T_times_entropy": 63.2}, "the_same_rise_by_the_structures'_B3LYP-D4_kJ_per_mol": 74.1}, "rates": [{"celsius": 25, "barrier_by_ωB97M-V_kJ_per_mol": 69.8, "log10_of_the_rate_per_second_with_1_mol_per_L_of_etchant": {"ωB97M-V": 0.6, "PBE0-D3(BJ)": 1.0, "r²SCAN-D4": 1.8, "LC-ωPBE-D3(BJ)": 0.4, "ωB97M-V in C-PCM": 0.0}, "log10_of_the_dilute_rate_constant_from_the_separate_reactants_by_ωB97M-V_L_per_mol_s": 0.6}, {"celsius": 80, "barrier_by_ωB97M-V_kJ_per_mol": 81.4, "log10_of_the_rate_per_second_with_1_mol_per_L_of_etchant": {"ωB97M-V": 0.8, "PBE0-D3(BJ)": 1.2, "r²SCAN-D4": 1.9, "LC-ωPBE-D3(BJ)": 0.7, "ωB97M-V in C-PCM": 0.4}}], "net_reaction": {"about": "That bond's reaction with the neutral reagent, between separate molecules in the continuum with no explicit water, each at 1 mol/L but for water, which is pure. Against eight measured equilibria, ωB97M-V's net reactions are 28 kJ/mol (109%) too favourable for the four in which HF replaces a borate's OH, and 6 (47%) off on average for the rest.", "smiles": "C[Si](O)(O)O[SiH3] + O >> C[Si](O)(O)O + O[SiH3]", "free_energy_at_25_C_kJ_per_mol": {"ωB97M-V": 4.8, "PBE0-D3(BJ)": 5.0, "r²SCAN-D4": 4.0, "LC-ωPBE-D3(BJ)": 6.6, "CCSD(T)": 6.9, "ωB97M-V in C-PCM": 5.6}, "energy_without_thermal_terms_by_ωB97M-V_kJ_per_mol": 19.6}, "other_saddles_or_held_points": {"about": "These are the structures' own B3LYP-D4 energies, with no thermal terms, above the reactants' complex. None is on the paths above.", "list": [{"between": ["intermediate 1", "an adduct"], "is_a_saddle": true, "energy_kJ_per_mol": 65.8, "changing_bonds_ang": ["N–H 1.29", "O–H 1.21"]}]}, "starts_in_the_search": 10475, "series": ["Si–OSiH₃, with OH or CH₃ on the centre, in which what changes is the number of CH₃ groups on the centre", "Si(OH)₂R–OSiH₃, in which what changes is the group R on the centre", "Si(CH₃)(OH)₂–OSiH₃ with each etchant"], "structures_ang": {"the separate cluster": ["C -0.397 -0.706 -1.971", "Si 0.187 -0.639 -0.228", "O 1.637 -1.423 -0.179", "O -0.876 -1.294 0.856", "O 0.368 0.902 0.288", "Si 0.000 2.008 1.450", "H -0.552 -1.749 -2.290", "H -1.351 -0.166 -2.078", "H 0.341 -0.245 -2.646", "H 2.095 -1.509 0.671", "H -1.137 -2.221 0.750", "H 0.542 1.575 2.761", "H 0.614 3.298 1.059", "H -1.471 2.168 1.558"], "the reactants' complex": ["C -3.097 -0.151 -0.901", "Si -1.395 0.135 -0.222", "O -0.244 -0.709 -0.962", "O -1.462 -0.211 1.402", "O -1.073 1.762 -0.372", "Si -0.451 3.102 0.327", "O 1.026 -0.521 2.561", "N 1.076 -2.488 0.474", "O 2.769 1.042 1.215", "O 2.061 0.489 -1.342", "O -0.745 -2.034 -3.205", "H -3.852 0.428 -0.345", "H -3.369 -1.217 -0.840", "H -3.146 0.151 -1.959", "H 1.994 -2.689 0.065", "H -0.604 -0.291 1.879", "H -0.169 2.872 1.767", "H -1.421 4.218 0.198", "H 0.812 3.490 -0.349", "H 1.177 -0.479 3.517", "H 1.672 0.112 2.148", "H 1.198 -2.011 1.386", "H 0.570 -3.368 0.608", "H 0.515 -1.813 -0.163", "H 2.523 0.904 0.260", "H 2.705 1.997 1.362", "H 1.917 1.284 -1.875", "H 1.151 0.066 -1.240", "H -1.553 -2.542 -3.042", "H -0.587 -1.530 -2.353"], "saddle 1": ["C 0.244 -2.345 -1.009", "Si 0.239 -0.496 -0.715", "O -0.709 0.521 -1.702", "O 1.060 0.127 0.640", "O 1.641 -0.171 -1.724", "Si 1.847 0.384 -3.238", "O -1.911 1.902 1.445", "N -0.896 -2.111 2.415", "O 0.224 1.083 3.035", "O -1.264 -0.639 0.423", "O -0.672 3.141 -0.780", "H 0.135 -2.542 -2.089", "H 1.219 -2.763 -0.711", "H -0.548 -2.895 -0.480", "H -1.660 0.451 -1.530", "H 1.960 0.402 0.408", "H 1.557 1.839 -3.364", "H 1.001 -0.333 -4.233", "H 3.269 0.178 -3.626", "H -1.486 2.429 0.731", "H -1.199 1.770 2.111", "H 0.086 -2.397 2.464", "H -1.467 -2.960 2.387", "H -1.115 -1.614 3.282", "H 0.865 1.751 3.317", "H 0.587 0.714 2.189", "H -1.100 -1.347 1.379", "H -1.567 0.231 0.777", "H 0.234 3.429 -0.592", "H -0.575 2.259 -1.209"], "intermediate 1": ["C 0.954 0.586 -2.739", "Si 0.477 0.341 -0.937", "O 0.783 2.007 -0.379", "O 1.670 -0.117 0.177", "O 0.101 -1.468 -1.154", "Si 0.155 -2.582 -2.337", "O -2.282 1.658 1.634", "N 1.105 1.953 2.321", "O -1.180 0.550 -0.567", "O -0.535 -2.352 1.351", "O -0.691 -0.131 3.038", "H 0.164 0.217 -3.414", "H 1.869 0.017 -2.973", "H 1.145 1.640 -2.988", "H 0.152 2.651 -0.727", "H 1.786 -1.076 0.196", "H -0.780 -2.272 -3.454", "H 1.517 -2.722 -2.925", "H -0.235 -3.903 -1.775", "H -3.239 1.535 1.550", "H -1.899 1.305 0.788", "H 0.539 1.135 2.646", "H 2.094 1.795 2.538", "H 0.790 2.801 2.802", "H 0.981 2.052 1.270", "H -1.684 -0.257 -0.745", "H -0.345 -2.070 0.419", "H -1.388 -2.810 1.307", "H -0.629 -0.914 2.442", "H -1.394 0.430 2.636"], "saddle 2": ["C 2.981 -0.245 0.890", "Si 1.171 0.173 0.818", "O 1.033 1.137 2.209", "O 0.665 1.335 -0.284", "O 1.055 -1.054 -1.069", "Si 2.141 -1.892 -1.916", "O -1.419 3.015 0.166", "N -2.930 0.616 -0.133", "O 0.066 -1.007 1.274", "O -2.361 -0.556 2.409", "O -1.452 -1.014 -1.895", "H 3.505 0.116 -0.008", "H 3.133 -1.333 0.951", "H 3.456 0.216 1.770", "H 0.152 1.499 2.382", "H 0.626 0.940 -1.171", "H 2.774 -3.000 -1.135", "H 1.515 -2.529 -3.115", "H 3.268 -1.052 -2.427", "H -0.601 2.487 -0.015", "H -1.440 3.698 -0.521", "H -2.503 1.567 -0.100", "H -3.912 0.682 -0.414", "H -2.858 0.192 0.817", "H -2.401 0.022 -0.818", "H -0.026 -1.655 0.557", "H -1.439 -0.724 2.090", "H -2.269 0.099 3.117", "H -0.483 -1.034 -1.618", "H -1.449 -0.695 -2.809"], "the products' complex": ["C 2.478 0.206 2.033", "Si 0.831 0.902 1.579", "O 0.628 2.328 2.380", "O 0.701 1.198 -0.033", "O 0.655 -0.940 -1.467", "Si 1.965 -1.488 -2.240", "O -0.541 -2.252 0.475", "N -1.756 -0.259 -2.384", "O -0.405 -0.095 2.054", "O -2.933 0.975 1.620", "O -1.886 2.061 -0.735", "H 3.291 0.889 1.740", "H 2.633 -0.752 1.509", "H 2.549 0.019 3.116", "H -0.182 2.837 2.224", "H 0.717 0.372 -0.635", "H 1.767 -1.553 -3.720", "H 3.159 -0.621 -2.006", "H 2.344 -2.866 -1.800", "H 0.017 -2.986 0.774", "H -0.050 -1.839 -0.301", "H -1.796 -0.067 -3.390", "H -2.453 -0.974 -2.154", "H -1.957 0.614 -1.846", "H -0.777 -0.594 -2.102", "H -0.486 -0.951 1.544", "H -2.064 0.583 1.873", "H -3.145 1.596 2.333", "H -2.362 1.764 0.075", "H -0.942 1.893 -0.515"]}, "run_times": ["search by a learned potential (OrbMol-v2) plus a model of solvation (30 atoms): 801 s on 32 vCPUs (Intel Xeon).", "convergence of saddles, with the descents to their ends, by B3LYP-D4 in C-PCM water, in PySCF, 2 runs (30 atoms): 711 to 960 s each on 8 vCPUs (AMD EPYC, Intel Xeon).", "relaxation of the lowest candidates by B3LYP-D4 in C-PCM water, in PySCF, 3 runs (30 atoms): 368 to 477 s each on 8 vCPUs (AMD EPYC).", "vibrations by B3LYP-D4 in C-PCM water, in PySCF, 5 runs (30 atoms): 495 to 582 s each on 32 vCPUs (AMD EPYC, Intel Xeon).", "search by a learned potential (OrbMol-v2) plus a model of solvation, 3 runs (11 to 16 atoms): 84 to 433 s each on 16 vCPUs (AMD EPYC, Intel Xeon).", "relaxation of the lowest candidates by B3LYP-D4 in C-PCM water, in PySCF, 5 runs (3 to 16 atoms): 17 to 193 s each on 4 vCPUs (AMD EPYC).", "vibrations by B3LYP-D4 in C-PCM water, in PySCF, 5 runs (3 to 16 atoms): 7 to 393 s each on 4 vCPUs (AMD EPYC).", "search by a learned potential (OrbMol-v2) plus a model of solvation, 2 runs (3 to 6 atoms): 10 to 18 s each on 4 vCPUs (AMD EPYC).", "def2-TZVPD single points in PySCF, in four functionals in SMD water, and in ωB97M-V also in C-PCM and a vacuum, 10 runs (3 to 30 atoms): 18 to 1,638 s each on 4 vCPUs (AMD EPYC, Intel Xeon)."]}